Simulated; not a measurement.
{"formula": "VSb2O5", "space_group": "C2/c", "property": "Bader charges", "method": {"name": "r²SCAN+U (U = 1 eV on V), with Bader's analysis of the density", "program": "our DFT code", "known_error": "In our tests on over 100 crystals, our DFT code's and VASP's mean charges of an element differed by 0.01 e in the median, and by about 0.3 e at most, in perchlorates, where our DFT code's match a calculation with all the electrons."}, "notes": ["Sites are numbered by element in the order of the structure's list, and are given only where an element's atoms differ by 0.05 e or more.", "A Bader charge is not an oxidation state: in a salt it's usually smaller, and in an alloy it also counts how the atoms share the space.", "Our own script averages the atoms' charges, and gives any maximum of the density on a bond between two like atoms of a non-metal or metalloid to those atoms.", "The values leave out spin–orbit coupling.", "The remaining notes are on the crystal's structure and ground state.", "r²SCAN+U can choose the wrong magnetic order, or give one to a crystal that really has none.", "A U can give moments to a compound with one d electron that really has none, as it does the metal SrVO₃, and VO₂, whose ions really pair."], "values": {"mean_charges_e": {"V": 2.09, "Sb": 1.97, "O": -1.21}, "charges_of_unlike_sites_e": {"O1": -0.89, "O2": -1.28, "O3": -1.29}, "mean_basin_volumes_Å3": {"V": 7.9, "Sb": 20.5, "O": 14.4}}, "structure": {"cell": {"a": 18.068, "b": 4.887, "c": 5.511, "beta": 95.34}, "sites": [["V", "4e", 0, 0.1297, 0.25], ["Sb", "8f", 0.161, 0.2182, 0.6516], ["O", "4e", 0, 0.4563, 0.25], ["O", "8f", 0.0708, 0.0006, 0.0239], ["O", "8f", 0.2055, 0.09, 0.3528]], "relaxed_in": "r²SCAN+U (U = 1 eV on V)", "starting_structure": "a measured one from the Crystallography Open Database"}, "ground_state": {"method": "r²SCAN+U", "program": "our DFT code", "energy_above_hull_meV_per_atom": 15, "magnetic_order": "antiferromagnetic"}, "run_times": {"this_property": ["Our DFT code, r²SCAN+U single point with Bader charges (32 atoms, 80 k-points, spin-polarised): 57 s on 16 vCPUs (AMD EPYC)."]}}